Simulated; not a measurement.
{"formula": "AgCdAsO4", "space_group": "Fdd2", "property": "spin–orbit splittings at the band edges", "method": {"name": "r²SCAN with spin–orbit coupling", "program": "dft", "known_error": "In our tests on 11 semiconductors with no atom heavier than tellurium, r²SCAN's split-off energies were typically 5% under the measured ones (in Carrier and Wei, arXiv:cond-mat/0403409), while its gaps are usually too narrow, and its spin splittings have had only one test against measurement (Sakano et al., arXiv:1205.3005)."}, "notes": ["The bands, and so the gap, were made self-consistent with spin–orbit coupling, with no atom moved.", "Coordinates of k are in the reciprocal axes of the conventional cell.", "The remaining notes are on the crystal's structure and ground state.", "r²SCAN puts Cu's and Ag's filled d levels too high, so such a compound's gap is typically 0.8 to 1.5 eV too narrow, and can close."], "values": {"r²SCAN_gap_without_the_coupling_eV": 0.92, "r²SCAN_gap_with_the_coupling_eV": 0.89, "valence_top_at": "near k = (0.6, 0.47, 0.03)", "conduction_bottom_at": "Γ", "valence_spin_splitting_meV": 18, "conduction_spin_splitting_meV": 0, "conduction_spin_splitting_coefficient_α_eV_Å": "under 0.05"}, "structure": {"cell": {"a": 6.067, "b": 12.441, "c": 10.112}, "sites": [["Ag", "8a", 0, 0, 0], ["Cd", "8a", 0, 0, 0.3588], ["As", "8a", 0, 0, 0.6712], ["O", "16b", 0.0687, 0.1834, 0.0181], ["O", "16b", 0.1226, 0.3341, 0.8123]], "relaxed_in": "r²SCAN", "starting_structure": "a calculated one, made by putting other elements into a structure from the Materials Project or the Crystallography Open Database and relaxing it with the learned potential PET-OMat"}, "ground_state": {"method": "r²SCAN", "program": "dft", "energy_above_hull_meV_per_atom": 0, "magnetic_order": "none"}, "notes_on_the_results": {"notes": ["Without the coupling, neither edge is a threefold level that lies clear of the other bands, so no split-off energy is given.", "Spins at the valence edge: the band's two branches lie 18 meV apart. The edge is a valley away from the k-points at which time reversal makes them meet, so it has no linear coefficient. Of such points the band comes nearest to the edge at the zone-boundary point k = (0.5, 0.5, 0.5), 28 meV lower, near which its branches part by 2αk, with α of 0.06 eV Å roughly along [1 −1 3], under 0.05 roughly along [2 −1 −1], and next to nothing at right angles to both.", "Spins at the conduction edge: the band's two branches lie within 1 meV of each other. Near Γ they have no splitting that is linear in k, or one with a coefficient under 0.05 eV Å. The fit gives about 0.026, which is too small to be resolved here."]}, "run_times": {"this_property": ["r²SCAN+SOC single point with band energies (14 atoms, 105 k-points, with a search for the band edges over many further k-points): 40 s on 16 vCPUs (AMD EPYC)."]}}